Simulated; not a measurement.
{"material": "Pd₂Si on 3C-SiC(110)", "family": "contacts to silicon carbide", "design": {"semiconductor": "3C-SiC", "face": "(110)", "contact": "Pd2Si"}, "name": "Pd₂Si on 3C-SiC(110)", "semiconductor": "3C-SiC", "semiconductor_face": "(110)", "contact": "Pd2Si", "contact_structure": "Fe₂P type", "contact_space_group": "P-62m", "spin": "none, so any magnetic order is left out", "terminating_element": null, "segregated_element": null, "method": "Periodic cells of alternating semiconductor and contact, each with two interfaces and its own orientation of the contact, which takes the strain. The learned potential PET-MAD chose each cell's endings and arrangement. Our DFT code then relaxed all but the semiconductor's middle in r²SCAN (PAW, 480 eV). A barrier joins r²SCAN's Fermi level to the bulk's HSE06 band edges through the electrostatic potential in that middle, with spin–orbit coupling in the valence edge. It and the interface energy are means of the cell's two interfaces. The interface energy is against the bulk semiconductor and the strained contact, whose strain energy is the learned potential's, at the chemical potentials given, which are in the middle of any range that is left free, and against the pure element for any added atoms. That with no reservoir has each cell at the potentials that favour it least, of those that the two crystals allow. A relaxation has settled once its forces are under 0.12 eV/Å and the next step promises under 0.03 eV, or once they are under 0.35 eV/Å and two steps have gained under 0.03 eV.", "check_against_measurements": {"summary": "This method failed its comparison with measurements on such contacts. Against 8 published barriers of cleanly laid or reacted contacts on bare 6H-SiC, it was 0.39 eV off (root mean square), and 0.18 eV too high on average. Seven more, on oxygen-covered 3C-SiC, were 0.71 eV too low. Over all 15, the difference between two contacts was 0.51 eV off, which is worse than the 0.41 eV of predicting none, and had the right sign in only 12 of 23 pairs that differ by 0.2 eV or more. Most compounds, and interface energies, are unchecked. The calculated gaps are 0.11 to 0.14 eV under the measured ones in Hara's thesis (Kyoto University). So these values are this method's, and aren't known to be a real contact's.", "properties": {}}, "notes": ["every interface is clean and at 0 K; the search lets the outer 3 to 4 Å of each crystal mix, which for a reactive metal can take up most or all of the contact, as that may be only 11 Å thick", "the search is short and can miss the lowest arrangement, and the barriers have no image lowering or band bending", "the k-mesh is shifted to leave out the zone's centre, so states at a band's very edge aren't sampled; a negative barrier means that the Fermi level lies in the band, and its size is rough", "VASP supplied the band edges' small steps from the k-mesh to the true extrema, and the spin–orbit shift"], "electron_barrier_eV": 0.47, "hole_barrier_eV": 1.75, "hse06_band_gap_eV": 2.22, "interface_energy_J_per_m2": 2.22, "interface_energy_with_no_reservoir_J_per_m2": 2.44, "values_are": "means over the cells", "cells_without_a_result": 0, "barrier_standard_error_eV": 0.19, "barrier_standard_error_is": "from the 0.27 eV by which such a contact's cells usually scatter", "chemical_potentials_against_the_elements_eV": {"Si": -0.36, "C": -0.36, "Pd": -0.86}, "cells": [{"contact_face": "(10-10)", "contact_strains_percent": [2.5, -3.8], "area_angstrom2": 67.0, "formula": "C61Pd42Si89", "electron_barrier_eV": 0.49, "hole_barrier_eV": 1.73, "interface_energy_J_per_m2": 2.16, "rough_electron_barriers_at_the_semiconductors_upper_and_lower_faces_from_the_field_in_its_middle_eV": [0.66, 0.32], "k_mesh": [4, 4, 1], "largest_force_eV_per_angstrom": 0.096, "relaxation_settled": true, "thickest_mixed_layer_angstrom": 0.0, "contact_atoms": 66, "contact_atoms_over_3.6_angstrom_from_the_semiconductors": 43, "structure_from_the_learned_potential": {"lattice_angstrom": [[-6.157, 4.354, 0.0], [-3.079, -8.707, 0.0], [-1.718, 3.423, 34.358]], "species": ["Pd", "Pd", "Pd", "Si", "Si", "Si", "Pd", "Pd", "Pd", "Pd", "Pd", "Si", "Si", "Pd", "Si", "Si", "Si", "Si", "Si", "C", "C", "Si", "Si", "C", "Si", "Si", "C", "C", "C", "Si", "C", "Si", "C", "C", "Si", "Si", "C", "Si", "C", "Si", "Si", "C", "Si", "C", "Si", "C", "Si", "C", "Si", "C", "Si", "C", "Si", "C", "Si", "C", "Si", "C", "Si", "C", "Si", "C", "Si", "C", "Si", "C", "Si", "C", "Si", "C", "Si", "C", "Si", "C", "Si", "C", "Si", "C", "Si", "C", "Si", "C", "Si", "C", "Si", "C", "Si", "C", "Si", "C", "Si", "C", "Si", "C", "Si", "C", "Si", "C", "Si", "C", "Si", "C", "Si", "C", "Si", "C", "Si", "C", "Si", "C", "Si", "C", "Si", "C", "Si", "C", "Si", "C", "Si", "C", "Si", "C", "Si", "Si", "Si", "C", "C", "Si", "C", "Si", "C", "C", "Si", "C", "C", "C", "Si", "C", "Si", "Si", "Si", "Si", "Si", "Pd", "Si", "Pd", "Pd", "Pd", "Pd", "Pd", "Si", "Si", "Si", "Pd", "Pd", "Pd", "Pd", "Pd", "Pd", "Pd", "Pd", "Pd", "Si", "Si", "Si", "Pd", "Pd", "Pd", "Si", "Si", "Si", "Pd", "Pd", "Pd", "Pd", "Pd", "Pd", "Si", "Si", "Si", "Pd", "Pd", "Pd", "Pd", "Pd", "Pd", "Pd", "Pd", "Pd", "Si", "Si", "Si"], "cartesian_positions_angstrom": [[-5.817, -3.43, -13.264], [-2.672, -2.014, -13.327], [-8.526, -4.824, -13.361], [-3.646, 0.242, -13.242], [-3.516, -7.022, -13.186], [-7.144, -1.264, -13.098], [-6.029, 1.085, -13.072], [-5.914, -6.193, -12.689], [-3.225, -4.771, -12.476], [-5.147, -1.184, -11.849], [-1.659, 0.087, -11.731], [-1.175, -2.212, -11.442], [-4.72, 2.232, -11.324], [-7.914, -2.684, -10.954], [-4.702, -3.232, -10.749], [-6.462, -4.651, -10.261], [-5.976, 4.029, -10.211], [-2.824, -4.535, -10.138], [-5.994, -0.033, -9.95], [-1.399, -3.318, -9.95], [-4.523, 1.089, -9.861], [-2.812, 0.342, -9.734], [-4.565, -2.154, -8.519], [-3.132, -5.492, -8.531], [-7.703, -2.166, -8.522], [-4.732, -6.585, -8.484], [-6.214, -5.409, -8.5], [-3.012, -1.074, -8.469], [-6.157, 3.282, -8.465], [-1.507, -2.195, -8.446], [-6.134, -1.119, -8.444], [-4.631, 2.185, -8.373], [-4.597, -3.262, -6.978], [-7.703, -3.256, -6.977], [-3.086, -4.375, -6.96], [-6.154, -4.324, -6.971], [-1.537, -3.293, -6.929], [-3.09, -8.683, -6.938], [-4.63, -7.605, -6.897], [-6.15, -0.021, -6.903], [-3.071, -0.01, -6.89], [-4.617, 1.073, -6.879], [-4.612, -2.188, -5.396], [-6.158, -5.42, -5.411], [-4.617, 2.188, -5.37], [-6.154, -1.105, -5.381], [-1.538, -2.188, -5.386], [-3.078, -5.44, -5.403], [-4.622, -6.515, -5.377], [-3.076, -1.105, -5.377], [-7.699, -2.178, -5.399], [-6.161, 3.272, -5.402], [-3.079, 0.0, -3.848], [-4.618, -3.265, -3.848], [-6.157, -4.354, -3.848], [-4.618, 1.088, -3.848], [0.0, 0.0, -3.848], [-1.539, -3.265, -3.848], [-3.079, -4.354, -3.848], [-1.539, 1.088, -3.848], [-6.157, 0.0, -3.848], [-7.696, -3.265, -3.848], [-4.618, -6.531, -2.309], [-3.079, -1.088, -2.309], [-4.618, -2.177, -2.309], [-6.157, -5.442, -2.309], [-7.696, -2.177, -2.309], [-6.157, 3.265, -2.309], [-1.539, -2.177, -2.309], [-3.079, -5.442, -2.309], [-4.618, 2.177, -2.309], [-6.157, -1.088, -2.309], [-3.079, -4.354, -0.77], [-1.539, 1.088, -0.77], [-3.079, 0.0, -0.77], [-4.618, -3.265, -0.77], [-6.157, 0.0, -0.77], [-7.696, -3.265, -0.77], [0.0, 0.0, -0.77], [-1.539, -3.265, -0.77], [-6.157, -4.354, -0.77], [-4.618, 1.088, -0.77], [-1.539, -2.177, 0.77], [-3.079, -5.442, 0.77], [-4.618, -6.531, 0.77], [-3.079, -1.088, 0.77], [-4.618, 2.177, 0.77], [-6.157, -1.088, 0.77], [-7.696, -2.177, 0.77], [-6.157, 3.265, 0.77], [-4.618, -2.177, 0.77], [-6.157, -5.442, 0.77], [0.0, 0.0, 2.309], [-1.539, -3.265, 2.309], [-3.079, -4.354, 2.309], [-1.539, 1.088, 2.309], [-6.157, -4.354, 2.309], [-4.618, 1.088, 2.309], [-6.157, 0.0, 2.309], [-7.696, -3.265, 2.309], [-3.079, 0.0, 2.309], [-4.618, -3.265, 2.309], [-7.696, -2.177, 3.848], [-6.157, 3.265, 3.848], [-1.539, -2.177, 3.848], [-3.079, -5.442, 3.848], [-4.618, -2.177, 3.848], [-6.157, -5.442, 3.848], [-4.618, 2.177, 3.848], [-6.157, -1.088, 3.848], [-4.618, -6.531, 3.848], [-3.079, -1.088, 3.848], [-6.156, -0.017, 5.402], [-7.694, -3.256, 5.386], [0.0, 0.02, 5.385], [-1.544, -3.284, 5.409], [-3.08, -0.003, 5.366], [-4.6, -3.252, 5.416], [-6.15, -4.33, 5.392], [-4.622, 1.084, 5.37], [-3.089, -4.382, 5.423], [-1.546, 1.085, 5.354], [-4.634, 2.219, 6.861], [-4.716, -6.585, 6.919], [-1.531, -2.166, 6.927], [-6.179, 3.29, 6.921], [-6.18, -5.409, 6.936], [-4.581, -2.182, 6.992], [-3.049, -1.06, 6.952], [-7.697, -2.224, 6.973], [-3.099, -5.524, 6.986], [-6.143, -1.116, 6.969], [-2.851, 0.376, 8.187], [-4.561, 1.144, 8.381], [-4.544, -3.384, 8.469], [-1.488, -3.243, 8.481], [-6.069, 0.025, 8.46], [-7.683, -3.276, 8.485], [-2.97, -4.454, 8.566], [-6.181, -4.372, 8.546], [-5.933, 4.146, 8.609], [-4.775, 2.386, 9.792], [-1.4, -2.086, 9.978], [-8.247, -1.928, 10.092], [-4.536, -2.812, 10.218], [-1.614, 0.301, 10.138], [-5.193, -0.651, 10.581], [-5.916, -5.495, 10.815], [-3.29, -4.297, 11.532], [-6.099, 1.626, 11.664], [-3.828, -6.639, 11.787], [-3.582, 0.878, 11.748], [-7.119, -0.745, 11.89], [-2.814, -1.562, 11.863], [-6.009, -2.913, 12.118], [-8.659, -4.327, 11.99], [-8.304, -2.06, 13.753], [-5.031, -0.562, 13.578], [-1.89, 0.675, 13.53], [-4.844, -5.228, 13.654], [-1.593, -3.655, 13.702], [-4.32, 2.151, 13.659], [-7.105, -4.245, 13.822], [-3.938, -2.914, 13.613], [-0.666, -1.438, 13.625], [-9.043, -4.278, 15.306], [-5.802, -2.78, 15.13], [-2.711, -1.418, 15.161], [-4.093, -6.548, 15.559], [-6.969, -0.68, 15.52], [-3.749, 0.775, 15.597], [-6.461, -5.378, 16.035], [-3.336, -4.095, 15.838], [-6.141, 1.681, 15.764], [-7.812, -2.503, 17.062], [-4.897, -1.009, 17.017], [-1.842, 0.26, 17.239], [-5.501, 3.587, 17.5], [-5.361, -3.562, 17.436], [-2.559, -2.133, 17.467], [-4.361, 1.54, 17.962], [-4.29, -5.78, 17.833], [-7.416, 0.202, 17.749], [-6.529, -4.975, 19.452], [-3.534, -3.568, 19.305], [-6.794, 2.355, 19.419], [-2.95, -7.968, 19.25], [-6.088, -2.2, 19.338], [-3.401, -0.797, 19.404], [-2.367, 1.487, 19.404], [-2.256, -5.72, 19.313], [-5.679, 0.126, 19.453]]}, "structure_relaxed_in_r2scan": {"lattice_angstrom": [[-6.157, 4.354, 0.0], [-3.079, -8.707, 0.0], [-1.75, 3.373, 34.38]], "species": ["Pd", "Pd", "Pd", "Si", "Si", "Si", "Pd", "Pd", "Pd", "Pd", "Pd", "Si", "Si", "Pd", "Si", "Si", "Si", "Si", "Si", "C", "C", "Si", "Si", "C", "Si", "Si", "C", "C", "C", "Si", "C", "Si", "C", "C", "Si", "Si", "C", "Si", "C", "Si", "Si", "C", "Si", "C", "Si", "C", "Si", "C", "Si", "C", "Si", "C", "Si", "C", "Si", "C", "Si", "C", "Si", "C", "Si", "C", "Si", "C", "Si", "C", "Si", "C", "Si", "C", "Si", "C", "Si", "C", "Si", "C", "Si", "C", "Si", "C", "Si", "C", "Si", "C", "Si", "C", "Si", "C", "Si", "C", "Si", "C", "Si", "C", "Si", "C", "Si", "C", "Si", "C", "Si", "C", "Si", "C", "Si", "C", "Si", "C", "Si", "C", "Si", "C", "Si", "C", "Si", "C", "Si", "C", "Si", "C", "Si", "C", "Si", "Si", "Si", "C", "C", "Si", "C", "Si", "C", "C", "Si", "C", "C", "C", "Si", "C", "Si", "Si", "Si", "Si", "Si", "Pd", "Si", "Pd", "Pd", "Pd", "Pd", "Pd", "Si", "Si", "Si", "Pd", "Pd", "Pd", "Pd", "Pd", "Pd", "Pd", "Pd", "Pd", "Si", "Si", "Si", "Pd", "Pd", "Pd", "Si", "Si", "Si", "Pd", "Pd", "Pd", "Pd", "Pd", "Pd", "Si", "Si", "Si", "Pd", "Pd", "Pd", "Pd", "Pd", "Pd", "Pd", "Pd", "Pd", "Si", "Si", "Si"], "cartesian_positions_angstrom": [[-5.731, -3.397, -13.34], [-2.657, -1.984, -13.376], [-8.458, -4.791, -13.363], [-3.618, 0.265, -13.251], [-3.486, -6.996, -13.136], [-7.105, -1.244, -13.109], [-6.003, 1.104, -13.03], [-5.887, -6.178, -12.681], [-3.177, -4.749, -12.475], [-5.11, -1.189, -11.864], [-1.635, 0.085, -11.733], [-1.218, -2.22, -11.452], [-4.69, 2.247, -11.303], [-7.912, -2.791, -10.958], [-4.727, -3.241, -10.755], [-6.45, -4.669, -10.215], [-5.98, 3.981, -10.2], [-2.839, -4.521, -10.148], [-5.992, -0.031, -9.989], [-1.411, -3.304, -9.952], [-4.52, 1.098, -9.845], [-2.814, 0.344, -9.743], [-4.583, -2.142, -8.533], [-3.136, -5.494, -8.54], [-7.708, -2.169, -8.548], [-4.737, -6.583, -8.473], [-6.22, -5.415, -8.467], [-3.016, -1.068, -8.467], [-6.161, 3.271, -8.447], [-1.517, -2.195, -8.439], [-6.147, -1.106, -8.457], [-4.634, 2.174, -8.355], [-4.607, -3.255, -6.978], [-7.707, -3.248, -6.979], [-3.1, -4.372, -6.964], [-6.162, -4.319, -6.962], [-1.543, -3.294, -6.923], [-3.091, -8.683, -6.934], [-4.628, -7.607, -6.884], [-6.159, -0.023, -6.91], [-3.068, -0.015, -6.89], [-4.62, 1.062, -6.868], [-4.616, -2.185, -5.399], [-6.16, -5.421, -5.406], [-4.618, 2.185, -5.37], [-6.159, -1.104, -5.382], [-1.54, -2.188, -5.385], [-3.082, -5.438, -5.402], [-4.622, -6.517, -5.376], [-3.078, -1.105, -5.373], [-7.703, -2.174, -5.403], [-6.161, 3.269, -5.397], [-3.079, 0.0, -3.848], [-4.618, -3.265, -3.848], [-6.157, -4.354, -3.848], [-4.618, 1.088, -3.848], [0.0, 0.0, -3.848], [-1.539, -3.265, -3.848], [-3.079, -4.354, -3.848], [-1.539, 1.088, -3.848], [-6.157, 0.0, -3.848], [-7.696, -3.265, -3.848], [-4.618, -6.531, -2.309], [-3.079, -1.088, -2.309], [-4.618, -2.177, -2.309], [-6.157, -5.442, -2.309], [-7.696, -2.177, -2.309], [-6.157, 3.265, -2.309], [-1.539, -2.177, -2.309], [-3.079, -5.442, -2.309], [-4.618, 2.177, -2.309], [-6.157, -1.088, -2.309], [-3.079, -4.354, -0.77], [-1.539, 1.088, -0.77], [-3.079, 0.0, -0.77], [-4.618, -3.265, -0.77], [-6.157, 0.0, -0.77], [-7.696, -3.265, -0.77], [0.0, 0.0, -0.77], [-1.539, -3.265, -0.77], [-6.157, -4.354, -0.77], [-4.618, 1.088, -0.77], [-1.539, -2.177, 0.77], [-3.079, -5.442, 0.77], [-4.618, -6.531, 0.77], [-3.079, -1.088, 0.77], [-4.618, 2.177, 0.77], [-6.157, -1.088, 0.77], [-7.696, -2.177, 0.77], [-6.157, 3.265, 0.77], [-4.618, -2.177, 0.77], [-6.157, -5.442, 0.77], [0.0, 0.0, 2.309], [-1.539, -3.265, 2.309], [-3.079, -4.354, 2.309], [-1.539, 1.088, 2.309], [-6.157, -4.354, 2.309], [-4.618, 1.088, 2.309], [-6.157, 0.0, 2.309], [-7.696, -3.265, 2.309], [-3.079, 0.0, 2.309], [-4.618, -3.265, 2.309], [-7.696, -2.177, 3.848], [-6.157, 3.265, 3.848], [-1.539, -2.177, 3.848], [-3.079, -5.442, 3.848], [-4.618, -2.177, 3.848], [-6.157, -5.442, 3.848], [-4.618, 2.177, 3.848], [-6.157, -1.088, 3.848], [-4.618, -6.531, 3.848], [-3.079, -1.088, 3.848], [-6.156, -0.016, 5.404], [-7.694, -3.258, 5.375], [0.002, 0.016, 5.386], [-1.544, -3.288, 5.401], [-3.076, -0.006, 5.364], [-4.605, -3.254, 5.412], [-6.154, -4.33, 5.399], [-4.618, 1.078, 5.363], [-3.093, -4.382, 5.42], [-1.544, 1.082, 5.346], [-4.63, 2.202, 6.859], [-4.713, -6.578, 6.908], [-1.532, -2.168, 6.917], [-6.173, 3.276, 6.912], [-6.181, -5.413, 6.938], [-4.586, -2.186, 6.988], [-3.049, -1.064, 6.937], [-7.701, -2.221, 6.961], [-3.1, -5.519, 6.972], [-6.148, -1.114, 6.966], [-2.848, 0.35, 8.186], [-4.556, 1.117, 8.381], [-4.54, -3.388, 8.476], [-1.5, -3.234, 8.468], [-6.099, 0.015, 8.469], [-7.683, -3.282, 8.45], [-2.959, -4.483, 8.573], [-6.18, -4.369, 8.554], [-5.907, 4.135, 8.604], [-4.729, 2.366, 9.791], [-1.467, -2.125, 9.989], [-8.182, -1.904, 10.111], [-4.565, -2.835, 10.23], [-1.595, 0.263, 10.114], [-5.17, -0.63, 10.588], [-5.926, -5.446, 10.858], [-3.304, -4.267, 11.578], [-6.096, 1.679, 11.655], [-3.847, -6.599, 11.721], [-3.561, 0.908, 11.754], [-7.132, -0.68, 11.887], [-2.813, -1.516, 11.893], [-6.014, -2.86, 12.148], [-8.699, -4.271, 12.039], [-8.298, -2.016, 13.78], [-5.045, -0.546, 13.629], [-1.895, 0.705, 13.56], [-4.84, -5.202, 13.652], [-1.578, -3.608, 13.716], [-4.324, 2.162, 13.669], [-7.113, -4.222, 13.81], [-3.936, -2.873, 13.632], [-0.644, -1.401, 13.667], [-9.02, -4.225, 15.343], [-5.818, -2.757, 15.142], [-2.712, -1.391, 15.176], [-4.081, -6.511, 15.549], [-6.999, -0.67, 15.516], [-3.744, 0.801, 15.615], [-6.467, -5.339, 16.036], [-3.375, -4.041, 15.841], [-6.105, 1.697, 15.786], [-7.76, -2.525, 17.148], [-4.918, -0.952, 17.032], [-1.848, 0.275, 17.249], [-5.486, 3.616, 17.513], [-5.387, -3.565, 17.465], [-2.597, -2.124, 17.477], [-4.32, 1.596, 17.984], [-4.273, -5.768, 17.827], [-7.456, 0.214, 17.726], [-6.483, -4.967, 19.521], [-3.533, -3.571, 19.327], [-6.771, 2.346, 19.41], [-2.968, -7.99, 19.291], [-6.06, -2.202, 19.384], [-3.354, -0.796, 19.414], [-2.344, 1.486, 19.423], [-2.239, -5.743, 19.308], [-5.663, 0.128, 19.378]]}}, {"contact_face": "(10-10)", "contact_strains_percent": [2.5, -3.8], "area_angstrom2": 67.0, "formula": "C80Pd42Si104", "electron_barrier_eV": 0.45, "hole_barrier_eV": 1.77, "interface_energy_J_per_m2": 2.29, "k_mesh": [4, 4, 1], "largest_force_eV_per_angstrom": 0.082, "relaxation_settled": true, "thickest_mixed_layer_angstrom": 0.0, "contact_atoms": 66, "contact_atoms_over_3.6_angstrom_from_the_semiconductors": 47, "structure_from_the_learned_potential": {"lattice_angstrom": [[-6.157, 4.354, 0.0], [-3.079, -8.707, 0.0], [-3.11, 0.709, 39.304]], "species": ["Pd", "Pd", "Si", "Pd", "Si", "Si", "Pd", "Pd", "Pd", "Pd", "Pd", "Si", "Si", "Pd", "Si", "Si", "Si", "C", "C", "C", "Si", "C", "C", "Si", "Si", "C", "Si", "C", "Si", "C", "Si", "C", "Si", "Si", "C", "Si", "C", "Si", "C", "Si", "Si", "C", "C", "C", "Si", "C", "C", "C", "C", "Si", "Si", "Si", "C", "Si", "Si", "Si", "C", "Si", "C", "Si", "C", "Si", "C", "Si", "C", "Si", "C", "Si", "C", "Si", "C", "Si", "C", "Si", "C", "Si", "C", "Si", "C", "Si", "C", "Si", "C", "Si", "C", "Si", "C", "Si", "C", "Si", "C", "Si", "C", "Si", "C", "Si", "C", "Si", "C", "Si", "C", "Si", "C", "Si", "C", "Si", "C", "Si", "C", "Si", "C", "Si", "C", "Si", "C", "Si", "C", "Si", "C", "Si", "C", "Si", "C", "Si", "C", "Si", "C", "Si", "C", "Si", "C", "Si", "C", "Si", "C", "Si", "C", "Si", "Si", "Si", "Si", "C", "C", "C", "C", "Si", "C", "C", "C", "Si", "Si", "C", "Si", "C", "Si", "C", "Si", "Si", "C", "Si", "C", "Si", "C", "Si", "C", "Si", "Si", "C", "C", "Si", "C", "C", "C", "Si", "Si", "Si", "Pd", "Si", "Si", "Pd", "Pd", "Pd", "Pd", "Pd", "Si", "Si", "Pd", "Si", "Pd", "Pd", "Pd", "Pd", "Pd", "Si", "Si", "Si", "Pd", "Pd", "Pd", "Pd", "Pd", "Pd", "Si", "Si", "Si", "Pd", "Pd", "Pd", "Pd", "Pd", "Pd", "Si", "Si", "Si", "Pd", "Pd", "Pd", "Pd", "Pd", "Pd", "Si", "Si", "Si", "Pd", "Pd", "Pd"], "cartesian_positions_angstrom": [[-2.421, -4.486, -15.2], [-5.231, 1.603, -15.088], [-1.332, 0.678, -15.241], [-5.39, -5.851, -15.156], [-7.245, -2.143, -15.04], [-4.141, -0.616, -14.891], [-7.84, -4.414, -14.721], [-1.814, -1.666, -14.614], [-4.518, -2.969, -13.868], [-6.283, -0.564, -13.625], [-3.174, -6.811, -13.481], [-6.054, -4.59, -13.218], [-0.317, -0.482, -13.178], [-2.78, 0.544, -13.137], [-2.534, -3.998, -12.882], [-4.601, -2.076, -11.613], [-4.542, 2.072, -11.612], [-3.049, -5.361, -11.558], [-6.166, -5.407, -11.55], [-6.171, 3.088, -11.544], [-4.63, -6.489, -11.533], [-6.178, -1.129, -11.528], [-3.063, -1.027, -11.522], [-1.65, -2.238, -11.496], [-7.704, -2.103, -11.461], [-4.611, -3.244, -10.058], [-6.167, 4.297, -10.043], [-7.725, -3.302, -10.04], [-6.16, -0.001, -10.037], [-4.591, -7.614, -10.022], [-6.148, -4.324, -10.024], [-4.608, 1.078, -10.016], [-3.068, 0.004, -10.009], [-3.089, -4.33, -9.968], [-1.547, -3.287, -9.945], [-4.614, -2.167, -8.487], [-6.151, -5.438, -8.495], [-4.617, 2.178, -8.484], [-6.16, -1.093, -8.483], [-4.611, -6.533, -8.466], [-7.702, -2.178, -8.471], [-6.159, 3.26, -8.476], [-3.084, -5.447, -8.462], [-3.073, -1.08, -8.458], [-1.543, -2.177, -8.442], [-4.616, -3.263, -6.943], [-4.619, 1.092, -6.938], [-7.696, -3.267, -6.938], [-4.619, -7.62, -6.931], [-6.153, -4.354, -6.938], [-6.158, -0.002, -6.933], [-3.078, -8.708, -6.934], [-1.539, -3.267, -6.913], [-3.081, 0.001, -6.923], [-3.078, -4.352, -6.92], [-4.618, -2.178, -5.392], [-6.157, -5.441, -5.396], [-4.619, 2.178, -5.392], [-6.156, -1.09, -5.392], [-1.539, -2.175, -5.381], [-3.079, -5.445, -5.388], [-4.618, -6.531, -5.388], [-3.08, -1.088, -5.386], [-7.695, -2.177, -5.389], [-6.157, 3.268, -5.393], [-3.079, 0.0, -3.848], [-4.618, -3.265, -3.848], [-6.157, -4.354, -3.848], [-4.618, 1.088, -3.848], [0.0, 0.0, -3.848], [-1.539, -3.265, -3.848], [-3.079, -4.354, -3.848], [-1.539, 1.088, -3.848], [-6.157, 0.0, -3.848], [-7.696, -3.265, -3.848], [-4.618, -6.531, -2.309], [-3.079, -1.088, -2.309], [-4.618, -2.177, -2.309], [-6.157, -5.442, -2.309], [-7.696, -2.177, -2.309], [-6.157, 3.265, -2.309], [-1.539, -2.177, -2.309], [-3.079, -5.442, -2.309], [-4.618, 2.177, -2.309], [-6.157, -1.088, -2.309], [-3.079, -4.354, -0.77], [-1.539, 1.088, -0.77], [-3.079, 0.0, -0.77], [-4.618, -3.265, -0.77], [-6.157, 0.0, -0.77], [-7.696, -3.265, -0.77], [0.0, 0.0, -0.77], [-1.539, -3.265, -0.77], [-6.157, -4.354, -0.77], [-4.618, 1.088, -0.77], [-1.539, -2.177, 0.77], [-3.079, -5.442, 0.77], [-4.618, -6.531, 0.77], [-3.079, -1.088, 0.77], [-4.618, 2.177, 0.77], [-6.157, -1.088, 0.77], [-7.696, -2.177, 0.77], [-6.157, 3.265, 0.77], [-4.618, -2.177, 0.77], [-6.157, -5.442, 0.77], [0.0, 0.0, 2.309], [-1.539, -3.265, 2.309], [-3.079, -4.354, 2.309], [-1.539, 1.088, 2.309], [-6.157, -4.354, 2.309], [-4.618, 1.088, 2.309], [-6.157, 0.0, 2.309], [-7.696, -3.265, 2.309], [-3.079, 0.0, 2.309], [-4.618, -3.265, 2.309], [-7.696, -2.177, 3.848], [-6.157, 3.265, 3.848], [-1.539, -2.177, 3.848], [-3.079, -5.442, 3.848], [-4.618, -2.177, 3.848], [-6.157, -5.442, 3.848], [-4.618, 2.177, 3.848], [-6.157, -1.088, 3.848], [-4.618, -6.531, 3.848], [-3.079, -1.088, 3.848], [-6.158, -0.0, 5.392], [-7.695, -3.268, 5.391], [0.001, -0.002, 5.39], [-1.538, -3.264, 5.392], [-3.079, -0.002, 5.39], [-4.619, -3.267, 5.385], [-6.157, -4.356, 5.393], [-4.617, 1.088, 5.395], [-3.078, -4.353, 5.382], [-1.54, 1.084, 5.387], [-4.617, -6.532, 6.92], [-3.078, -5.447, 6.911], [-4.621, -2.179, 6.924], [-1.539, -2.18, 6.935], [-4.614, 2.173, 6.938], [-7.698, -2.182, 6.933], [-3.08, -1.093, 6.931], [-6.156, 3.26, 6.938], [-6.158, -1.088, 6.937], [-6.155, -5.443, 6.941], [-3.082, -4.356, 8.441], [-4.613, -3.261, 8.457], [-4.623, -7.629, 8.46], [-1.541, -3.273, 8.477], [-3.084, -8.713, 8.472], [-3.072, -0.006, 8.467], [-7.7, -3.273, 8.482], [-6.156, -0.002, 8.483], [-4.612, 1.09, 8.495], [-6.154, -4.347, 8.485], [-3.088, -5.466, 9.943], [-4.629, -6.512, 9.966], [-4.608, -2.176, 10.008], [-6.148, -1.101, 10.015], [-4.609, 2.201, 10.026], [-3.052, -1.089, 10.022], [-7.7, -2.179, 10.036], [-6.185, 3.223, 10.04], [-1.549, -2.237, 10.047], [-6.15, -5.425, 10.055], [-3.085, -8.637, 11.46], [-3.191, -4.423, 11.499], [-4.604, -3.209, 11.518], [-7.718, -3.308, 11.523], [-3.09, 0.037, 11.53], [-1.554, -3.454, 11.546], [-4.625, 1.119, 11.554], [-4.589, -7.546, 11.554], [-6.078, -0.11, 11.614], [-6.142, -4.257, 11.607], [-4.064, -6.19, 12.886], [-4.338, -1.637, 13.135], [-1.844, -2.696, 13.195], [-4.504, 1.941, 13.221], [-1.633, -0.301, 13.472], [-7.879, -2.806, 13.633], [-6.043, -5.145, 13.853], [-3.39, -3.85, 14.605], [-6.291, 2.102, 14.732], [-5.714, -2.815, 14.872], [-8.838, -4.34, 15.108], [-3.836, 0.7, 15.181], [-2.891, -1.488, 15.216], [-6.803, -0.581, 15.016], [-4.006, -6.676, 15.219], [-4.698, -1.594, 16.872], [-7.547, -2.911, 16.571], [-1.44, -0.176, 16.907], [-5.778, 0.704, 16.832], [-2.658, -5.144, 16.589], [-5.685, -6.667, 16.936], [-1.948, -2.89, 16.868], [-5.129, -4.378, 16.732], [-4.829, 2.988, 16.901], [-3.854, 0.59, 18.332], [-7.024, -0.808, 18.314], [-3.627, -6.613, 18.273], [-2.738, -1.508, 18.739], [-5.822, -2.998, 18.7], [-8.743, -4.391, 18.711], [-6.395, 1.817, 19.074], [-3.402, -3.935, 18.971], [-6.207, -5.513, 19.154], [-4.997, -1.057, 20.273], [-7.778, -2.609, 20.249], [-1.696, 0.403, 20.212], [-4.274, 1.365, 20.569], [-7.468, -0.104, 20.615], [-4.025, -5.796, 20.585], [-5.343, 3.502, 20.974], [-2.397, -2.262, 20.968], [-5.228, -3.724, 21.065], [-6.227, 1.304, 22.386], [-2.959, -4.367, 22.7], [-6.051, -6.01, 22.446], [-1.142, -0.736, 22.442], [-4.226, -2.243, 22.682], [-7.245, -3.781, 22.456], [-3.485, -0.011, 22.391], [-6.68, -1.472, 22.589], [-3.302, -7.16, 22.457]]}, "structure_relaxed_in_r2scan": {"lattice_angstrom": [[-6.157, 4.354, 0.0], [-3.079, -8.707, 0.0], [-3.145, 0.677, 39.3]], "species": ["Pd", "Pd", "Si", "Pd", "Si", "Si", "Pd", "Pd", "Pd", "Pd", "Pd", "Si", "Si", "Pd", "Si", "Si", "Si", "C", "C", "C", "Si", "C", "C", "Si", "Si", "C", "Si", "C", "Si", "C", "Si", "C", "Si", "Si", "C", "Si", "C", "Si", "C", "Si", "Si", "C", "C", "C", "Si", "C", "C", "C", "C", "Si", "Si", "Si", "C", "Si", "Si", "Si", "C", "Si", "C", "Si", "C", "Si", "C", "Si", "C", "Si", "C", "Si", "C", "Si", "C", "Si", "C", "Si", "C", "Si", "C", "Si", "C", "Si", "C", "Si", "C", "Si", "C", "Si", "C", "Si", "C", "Si", "C", "Si", "C", "Si", "C", "Si", "C", "Si", "C", "Si", "C", "Si", "C", "Si", "C", "Si", "C", "Si", "C", "Si", "C", "Si", "C", "Si", "C", "Si", "C", "Si", "C", "Si", "C", "Si", "C", "Si", "C", "Si", "C", "Si", "C", "Si", "C", "Si", "C", "Si", "C", "Si", "C", "Si", "Si", "Si", "Si", "C", "C", "C", "C", "Si", "C", "C", "C", "Si", "Si", "C", "Si", "C", "Si", "C", "Si", "Si", "C", "Si", "C", "Si", "C", "Si", "C", "Si", "Si", "C", "C", "Si", "C", "C", "C", "Si", "Si", "Si", "Pd", "Si", "Si", "Pd", "Pd", "Pd", "Pd", "Pd", "Si", "Si", "Pd", "Si", "Pd", "Pd", "Pd", "Pd", "Pd", "Si", "Si", "Si", "Pd", "Pd", "Pd", "Pd", "Pd", "Pd", "Si", "Si", "Si", "Pd", "Pd", "Pd", "Pd", "Pd", "Pd", "Si", "Si", "Si", "Pd", "Pd", "Pd", "Pd", "Pd", "Pd", "Si", "Si", "Si", "Pd", "Pd", "Pd"], "cartesian_positions_angstrom": [[-2.3, -4.392, -15.191], [-5.209, 1.631, -15.179], [-1.342, 0.703, -15.21], [-5.422, -5.855, -15.181], [-7.179, -2.056, -14.979], [-4.092, -0.576, -14.933], [-7.811, -4.339, -14.711], [-1.789, -1.626, -14.654], [-4.502, -2.989, -13.897], [-6.12, -0.493, -13.578], [-3.187, -6.788, -13.446], [-6.015, -4.62, -13.223], [-0.298, -0.485, -13.2], [-2.846, 0.546, -13.1], [-2.505, -3.985, -12.887], [-4.604, -2.09, -11.64], [-4.526, 2.044, -11.631], [-3.046, -5.361, -11.567], [-6.167, -5.398, -11.545], [-6.168, 3.076, -11.565], [-4.656, -6.515, -11.542], [-6.18, -1.138, -11.513], [-3.067, -1.027, -11.508], [-1.647, -2.235, -11.494], [-7.71, -2.081, -11.426], [-4.609, -3.244, -10.055], [-6.173, 4.29, -10.046], [-7.733, -3.304, -10.033], [-6.162, -0.002, -10.025], [-4.596, -7.62, -10.015], [-6.15, -4.323, -10.023], [-4.613, 1.077, -10.008], [-3.077, 0.007, -10.0], [-3.095, -4.334, -9.966], [-1.552, -3.288, -9.94], [-4.614, -2.166, -8.49], [-6.156, -5.438, -8.49], [-4.622, 2.177, -8.484], [-6.163, -1.096, -8.476], [-4.616, -6.535, -8.467], [-7.706, -2.179, -8.468], [-6.164, 3.258, -8.474], [-3.087, -5.45, -8.46], [-3.075, -1.083, -8.451], [-1.546, -2.18, -8.44], [-4.619, -3.265, -6.942], [-4.621, 1.091, -6.934], [-7.698, -3.271, -6.936], [-4.622, -7.62, -6.928], [-6.154, -4.357, -6.939], [-6.159, -0.003, -6.931], [-3.083, -8.71, -6.935], [-1.541, -3.269, -6.909], [-3.083, 0.001, -6.922], [-3.08, -4.352, -6.921], [-4.618, -2.178, -5.393], [-6.158, -5.441, -5.393], [-4.62, 2.177, -5.392], [-6.157, -1.09, -5.39], [-1.541, -2.176, -5.381], [-3.08, -5.445, -5.387], [-4.62, -6.532, -5.388], [-3.081, -1.088, -5.384], [-7.696, -2.178, -5.39], [-6.159, 3.267, -5.391], [-3.079, 0.0, -3.848], [-4.618, -3.265, -3.848], [-6.157, -4.354, -3.848], [-4.618, 1.088, -3.848], [0.0, 0.0, -3.848], [-1.539, -3.265, -3.848], [-3.079, -4.354, -3.848], [-1.539, 1.088, -3.848], [-6.157, 0.0, -3.848], [-7.696, -3.265, -3.848], [-4.618, -6.531, -2.309], [-3.079, -1.088, -2.309], [-4.618, -2.177, -2.309], [-6.157, -5.442, -2.309], [-7.696, -2.177, -2.309], [-6.157, 3.265, -2.309], [-1.539, -2.177, -2.309], [-3.079, -5.442, -2.309], [-4.618, 2.177, -2.309], [-6.157, -1.088, -2.309], [-3.079, -4.354, -0.77], [-1.539, 1.088, -0.77], [-3.079, 0.0, -0.77], [-4.618, -3.265, -0.77], [-6.157, 0.0, -0.77], [-7.696, -3.265, -0.77], [0.0, 0.0, -0.77], [-1.539, -3.265, -0.77], [-6.157, -4.354, -0.77], [-4.618, 1.088, -0.77], [-1.539, -2.177, 0.77], [-3.079, -5.442, 0.77], [-4.618, -6.531, 0.77], [-3.079, -1.088, 0.77], [-4.618, 2.177, 0.77], [-6.157, -1.088, 0.77], [-7.696, -2.177, 0.77], [-6.157, 3.265, 0.77], [-4.618, -2.177, 0.77], [-6.157, -5.442, 0.77], [0.0, 0.0, 2.309], [-1.539, -3.265, 2.309], [-3.079, -4.354, 2.309], [-1.539, 1.088, 2.309], [-6.157, -4.354, 2.309], [-4.618, 1.088, 2.309], [-6.157, 0.0, 2.309], [-7.696, -3.265, 2.309], [-3.079, 0.0, 2.309], [-4.618, -3.265, 2.309], [-7.696, -2.177, 3.848], [-6.157, 3.265, 3.848], [-1.539, -2.177, 3.848], [-3.079, -5.442, 3.848], [-4.618, -2.177, 3.848], [-6.157, -5.442, 3.848], [-4.618, 2.177, 3.848], [-6.157, -1.088, 3.848], [-4.618, -6.531, 3.848], [-3.079, -1.088, 3.848], [-6.16, -0.0, 5.392], [-7.697, -3.268, 5.39], [-0.0, -0.002, 5.391], [-1.542, -3.264, 5.391], [-3.081, -0.001, 5.388], [-4.621, -3.265, 5.384], [-6.158, -4.356, 5.393], [-4.62, 1.089, 5.393], [-3.081, -4.354, 5.382], [-1.541, 1.085, 5.387], [-4.621, -6.53, 6.921], [-3.081, -5.446, 6.911], [-4.624, -2.177, 6.922], [-1.546, -2.18, 6.936], [-4.616, 2.173, 6.939], [-7.7, -2.18, 6.931], [-3.084, -1.09, 6.928], [-6.16, 3.258, 6.937], [-6.161, -1.086, 6.934], [-6.159, -5.442, 6.943], [-3.088, -4.357, 8.442], [-4.616, -3.26, 8.451], [-4.628, -7.628, 8.46], [-1.548, -3.274, 8.476], [-3.09, -8.71, 8.469], [-3.078, -0.006, 8.467], [-7.705, -3.272, 8.476], [-6.163, -0.0, 8.484], [-4.618, 1.092, 8.491], [-6.156, -4.343, 8.49], [-3.098, -5.465, 9.943], [-4.639, -6.513, 9.966], [-4.619, -2.171, 10.0], [-6.154, -1.1, 10.008], [-4.612, 2.207, 10.025], [-3.06, -1.092, 10.015], [-7.705, -2.174, 10.024], [-6.196, 3.221, 10.034], [-1.559, -2.244, 10.05], [-6.151, -5.421, 10.054], [-3.096, -8.608, 11.416], [-3.193, -4.416, 11.502], [-4.613, -3.204, 11.508], [-7.725, -3.313, 11.502], [-3.118, 0.014, 11.541], [-1.552, -3.463, 11.567], [-4.628, 1.135, 11.548], [-4.592, -7.546, 11.564], [-6.06, -0.131, 11.63], [-6.153, -4.265, 11.636], [-4.027, -6.184, 12.9], [-4.406, -1.63, 13.099], [-1.826, -2.7, 13.217], [-4.462, 1.9, 13.235], [-1.659, -0.29, 13.455], [-7.82, -2.77, 13.597], [-6.036, -5.165, 13.88], [-3.377, -3.846, 14.622], [-6.267, 2.147, 14.722], [-5.681, -2.798, 14.878], [-8.821, -4.292, 15.075], [-3.876, 0.67, 15.209], [-2.928, -1.494, 15.183], [-6.777, -0.574, 15.073], [-3.952, -6.639, 15.227], [-4.67, -1.602, 16.936], [-7.522, -2.89, 16.545], [-1.411, -0.158, 16.912], [-5.771, 0.728, 16.855], [-2.641, -5.112, 16.622], [-5.668, -6.661, 16.897], [-1.932, -2.848, 16.857], [-5.122, -4.369, 16.737], [-4.833, 3.023, 16.907], [-3.825, 0.602, 18.317], [-6.997, -0.807, 18.318], [-3.617, -6.618, 18.266], [-2.742, -1.514, 18.736], [-5.818, -3.016, 18.702], [-8.729, -4.393, 18.729], [-6.353, 1.813, 19.077], [-3.379, -3.944, 18.964], [-6.153, -5.558, 19.158], [-4.947, -1.087, 20.266], [-7.758, -2.616, 20.244], [-1.644, 0.391, 20.201], [-4.244, 1.372, 20.553], [-7.452, -0.103, 20.603], [-4.005, -5.794, 20.575], [-5.297, 3.518, 20.995], [-2.361, -2.249, 20.96], [-5.262, -3.752, 21.054], [-6.198, 1.298, 22.312], [-2.967, -4.361, 22.668], [-6.051, -5.98, 22.544], [-1.14, -0.703, 22.41], [-4.232, -2.205, 22.593], [-7.23, -3.77, 22.522], [-3.476, 0.038, 22.382], [-6.682, -1.459, 22.564], [-3.311, -7.132, 22.465]]}}], "notes_on_the_results": {"notes": ["the search could add or remove atoms at the chemical potentials given, as if from a reservoir, and the interface energy includes what that gained; had the two crystals been their only source, with pure elements left over, the same cells would give 2.44 J/m², or less if those elements reacted in turn"]}, "run_times": ["structure search with the learned potential PET-MAD, 2 runs (192 to 226 atoms): 1,124 to 1,223 s each on 16 vCPUs (AMD EPYC).", "r²SCAN relaxation in our DFT code, 2 runs (192 to 226 atoms): 186 to 380 s each on 16 vCPUs (AMD EPYC, Intel Xeon).", "r²SCAN single point in our DFT code (192 atoms): 920 s on 16 vCPUs (AMD EPYC).", "r²SCAN single point in our DFT code (226 atoms): 278 s on 16 vCPUs (AMD EPYC)."]}